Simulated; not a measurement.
{"formula": "GeWF6", "space_group": "R-3", "property": "band gap and magnetic moments under pressure", "method": {"name": "r²SCAN+U (U = 3 eV on W), from cells of slightly less and more volume with the shape and atoms relaxed, at 0 K", "program": "dft", "known_error": "In our tests of r²SCAN on nine mostly stiff crystals without moments, the gap's dE/d ln V was on average 1.0 eV from the measured one and its dE/dP 7 meV per GPa, though a soft crystal's error per GPa can be many times that, and those tests say nothing of a magnet's slopes."}, "notes": ["The slopes leave out spin–orbit coupling, which can change them.", "The remaining notes are on the crystal's structure and ground state.", "The gap in r²SCAN+U may be too narrow, but a U on Mo or W can also open a gap in a crystal that is really a metal.", "The magnetic orders were compared without spin–orbit coupling, which is strong on W, and can change which is lowest.", "r²SCAN+U can choose the wrong magnetic order, or give one to a crystal that really has none."], "caution": "Some of these results are doubtful; see the notes after them.", "structure": {"cell": {"a": 5.228, "c": 15.26}, "sites": [["Ge", "3a", 0, 0, 0], ["W", "3b", 0, 0, 0.5], ["F", "18f", 0.0262, 0.37, 0.2451]], "relaxed_in": "r²SCAN+U (U = 3 eV on W)", "starting_structure": "a calculated one from the Alexandria database"}, "values": {"gap_slope_with_pressure_meV_per_GPa": -51.7, "gap_slope_with_log_volume_eV": 0.86, "least_direct_gap_slope_with_log_volume_eV": 0.81, "log_moment_slope_with_log_volume": 0.01, "hydrostatic_bulk_modulus_GPa": 16.6}, "ground_state": {"method": "r²SCAN+U", "program": "dft", "energy_above_hull_meV_per_atom": 64, "band_gap_eV": 2.2, "band_gap_with_spin_orbit_eV": 2.17, "magnetic_order": "antiferromagnetic", "kind_of_order_is_decided_in_this_method": false}, "notes_on_the_results": {"notes": ["With 2% less and more volume (steps of 0.02 in ln V), and the shape and atoms relaxed, in the same magnetic order, the pressure changes by +0.37 and −0.29 GPa, which is a bulk modulus of 16.6 GPa. Each 1% of volume changes a by 0.56% and c by −0.11%.", "The r²SCAN+U gap changes by −18 meV when squeezed and by +17 meV when stretched, so dE/d ln V is 0.86 eV and dE/dP is −51.7 meV per GPa.", "The least direct gap changes by −17 meV when squeezed and by +16 meV when stretched, so its dE/d ln V is 0.81 eV and its dE/dP is −48.7 meV per GPa.", "The integral of the spin density's size, which is 0.26 μB per atom, changes by −0.02% when squeezed and by +0.02% when stretched, so d ln m/d ln V is 0.01.", "Its elastic constants didn't settle whether the structure is mechanically stable, and these results are for it with its symmetry kept.", "A slope of under 1 eV in the volume is within the method's error, so even its sign is unsure.", "The remaining notes are on the crystal's structure and ground state.", "The magnetic order is undecided, since the lowest states are too close to rank with confidence.", "The gap depends on the order: in r²SCAN+U and on the same k-points, another state, with a net moment of 2.0 μB per formula unit, has a gap that is 0.28 eV narrower."]}, "run_times": {"this_property": ["r²SCAN+U relaxation in a fixed cell, 7 runs (16 atoms, 196 k-points, spin-polarised): from 15 s (1 step) to 28 s (5 steps) on 16 vCPUs (AMD EPYC), summing to 2.5 min.", "r²SCAN+U single point with band energies, 3 runs (16 atoms, 196 k-points, bands at 28 k-points, spin-polarised): 12 to 15 s each on 16 vCPUs (AMD EPYC), summing to 41 s.", "Together these used 50 vCPU-minutes."]}}